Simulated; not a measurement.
{"formula": "Cs2PdNp3O12", "space_group": "R-3m", "property": "magnetic ground state among collinear orders", "method": {"name": "r²SCAN+U (U = 1 eV on Np)", "program": "dft", "known_error": "Our tests don't give its error for the magnetic order of a compound of Np or Pu, and it can choose the wrong order, or give one to a crystal that really has none."}, "notes": ["The moments are spins alone, and a site's is that within a sphere whose radius is about 0.4 of its atom's shortest bond.", "A label such as O1 counts that element's sites, in the structure's order.", "The values with spin–orbit coupling rest on a further run, with no atom moved and the spins started along c. All the others leave it out. A small change in an actinide's spin doesn't show that the coupling matters little.", "The moments on neptunium are the spins alone, without the orbital moment, which opposes the spin and is usually as large or larger. The real moments on neptunium, and their order, may be quite different, or they may vanish.", "With spin–orbit coupling a gap in r²SCAN+U is usually too narrow, so it needn't be nearer the real one than the gap without."], "caution": "Some of these results are doubtful; see the notes after them.", "values": {"magnetic_order": "ferrimagnetic", "kind_of_order_is_decided_in_this_method": false, "net_moment_μB_per_formula_unit": 1.0, "magnetisation_T": 0.037, "site_moments_μB": {"Np": [1.02, -1.03], "O1": [0.0, -0.07], "O2": [0.05, -0.05]}, "with_spin_orbit": {"sizes_of_spin_moments_μB": {"Np": 0.95}, "net_spin_moment_μB_per_formula_unit": 0.95}, "without_it_on_the_same_k_points": {"sizes_of_spin_moments_μB": {"Np": 1.02}, "net_spin_moment_μB_per_formula_unit": 1.0}, "list_of_orders": [{"order": "spins opposed in 2/3 of the Np–Np pairs at 3.90 Å, 1/3 at 6.35 Å and 2/3 at 6.76 Å", "energy_meV_per_magnetic_atom": -7.3}, {"order": "the ground state's order (spins opposed in 2/3 of the Np–Np pairs at 3.90 Å, 2/3 at 6.35 Å and 2/3 at 6.76 Å)", "energy_meV_per_magnetic_atom": -7.3}, {"order": "spins opposed in 2/3 of the Np–Np pairs at 3.90 Å, 1/3 at 6.35 Å and 1/3 at 6.76 Å", "energy_meV_per_magnetic_atom": -7.2}, {"order": "spins opposed in 2/3 of the Np–Np pairs at 3.90 Å, 2/3 at 6.35 Å and 1/3 at 6.76 Å", "energy_meV_per_magnetic_atom": -7.1}, {"order": "parallel spins", "energy_meV_per_magnetic_atom": 0}]}, "structure": {"cell": {"a": 7.809, "c": 17.807}, "sites": [["Cs", "6c", 0, 0, 0.3719], ["Pd", "3a", 0, 0, 0], ["Np", "9d", 0.5, 0, 0.5], ["O", "18h", 0.1271, 0.8729, 0.1947], ["O", "18h", 0.1222, 0.8778, 0.9391]], "relaxed_in": "r²SCAN+U (U = 1 eV on Np)", "starting_structure": "a calculated one from the Alexandria database"}, "ground_state": {"method": "r²SCAN+U", "program": "dft", "energy_above_hull_meV_per_atom": 0}, "notes_on_the_results": {"notes": ["By their coarse meshes of k-points, the list's energies can be several meV off.", "The magnetic order is undecided, since the lowest states are too close to rank with confidence. One of them has opposed spins and no net moment, and the values are for another. Spins are opposed in 2/3 of the Np–Np pairs at 3.90 Å.", "This is the lowest state found from seven collinear starts. The list's distances and energies, per Np, are from rougher runs with fewer k-points, on the structure relaxed from parallel spins. With the full k-points, and relaxed only where that promised a gain, this state lies 7.3 meV per Np below parallel spins. Relaxing this order promised next to no gain, so its structure is the one to which the parallel start relaxed. The gap depends on the order: in r²SCAN+U and on the same k-points, another state, with opposed spins and no net moment, has a gap that is 0.15 eV wider. The list leaves out further states, from +0.2 up.", "The electrons with a U may settle in several states, and this is the lowest that a search found in this cell."]}}